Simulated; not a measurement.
{"formula": "BiAlTeO6", "space_group": "P312", "property": "Pockels effect", "method": {"name": "r²SCAN perturbation theory for χ⁽²⁾, the Raman tensors, the Born charges and the vibrations at Γ, in a clamped cell at 0 K and at low optical frequency", "program": "The DFT code, with our own scripts for combining those by Veithen, Gonze and Ghosez's formula", "known_error": "In our tests on ten bulk crystals with gaps over 1.5 eV in r²SCAN, a main entry was typically 16% from the measured one and 0.6 to 1.3 times it, but three or four times off against films of AlN and GaN, and other entries were rougher."}, "notes": ["r is in Voigt's notation, with x along a and z along c. Symmetry gives the entries that aren't listed, and all change sign in the inverted crystal.", "Each largest value is over all polarisations of the light and directions of the field. The field's sense, which isn't given, is the one that makes r positive, and its parts' signs follow that.", "A field E changes the refractive index n by −n³rE/2.", "A direction in square brackets is a lattice vector's.", "The tests that give the known error had no compound of Bi.", "The values leave out spin–orbit coupling.", "The remaining notes are on the crystal's structure and ground state.", "With spin–orbit coupling a gap in r²SCAN is usually too narrow, so it needn't be nearer the real one than the gap without."], "structure": {"cell": {"a": 5.078, "c": 5.019}, "sites": [["Bi", "1a", 0, 0, 0], ["Al", "1d", "1/3", "2/3", 0.5], ["Te", "1f", "2/3", "1/3", 0.5], ["O", "6l", 0.0024, 0.3749, 0.2893]], "relaxed_in": "r²SCAN", "starting_structure": "a calculated one from the Open Quantum Materials Database"}, "values": {"largest_r_pm_per_V": 2.48, "largest_n3r_pm_per_V": 22.9, "largest_n3r_over_the_permittivity_along_the_field_pm_per_V": 1.15, "of_the_largest_r": {"light_polarised": "at θ = 72° from z and φ = 60° from x", "field": "along [1 −1 0]", "electrons_part_pm_per_V": 0.63, "ions_part_pm_per_V": 1.85, "clamped_permittivity_along_the_field": 19.9, "vibrations_that_give_most": [{"frequency_cm-1": 106, "part_pm_per_V": 1.3, "kinetic_energy": "54% on Bi, 22% on Te and 20% on O"}, {"frequency_cm-1": 393, "part_pm_per_V": 0.49, "kinetic_energy": "73% on O and 25% on Te"}]}, "r_pm_per_V": {"r22": 2.22, "r41": -0.8}, "electrons_parts_pm_per_V": {"r22": 0.7, "r41": 0.0}, "ions_parts_pm_per_V": {"r22": 1.53, "r41": -0.8}, "refractive_indices_for_light_polarised": {"across c": 2.092, "along c": 2.13}}, "ground_state": {"method": "r²SCAN", "program": "dft", "energy_above_hull_meV_per_atom": 0, "magnetic_order": "none"}, "notes_on_the_results": {"notes": ["The electrons' response keeps r²SCAN's own gap, which is about 3.5 eV on its k-mesh, though a mesh can miss the band edges. The cell is clamped, as above its acoustic resonances, so the part that a piezoelectric strain adds is left out.", "The product n³r is largest for about the same light and field as r.", "The ratio of n³r to the clamped permittivity along the field is largest for about the same light and field as r.", "The remaining notes are on the crystal's structure and ground state.", "Without spin–orbit coupling, a wide gap in r²SCAN of an oxide of Bi is typically within about 10% of the measured edge of absorption."]}, "run_times": {"this_property": ["r²SCAN DFPT Raman tensors and χ⁽²⁾ with their ground state (9 atoms, 3×3×3 k-mesh, 5×5×5 k-mesh for the density and further k-points of its own for the field's response): 33 s on 16 vCPUs (AMD EPYC).", "r²SCAN DFPT Γ-point phonons, permittivity and Born charges with their ground state (9 atoms, 96 k-points, further k-points of its own for the field's response): 17 s on 16 vCPUs (AMD EPYC).", "Together these used 13 vCPU-minutes."]}}